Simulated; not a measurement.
{"formula": "Zr3Co2PdAl3", "space_group": "P-62m", "property": "relaxed structure and formation energy", "method": {"name": "r²SCAN", "program": "dft", "known_error": "On magnetic metals in our tests, it missed measured formation enthalpies by 0.08 eV per atom and volumes by 2% on average. Its competing phases and elements may have used any of our builds. Put on one zero, their energies agreed within 0.13 meV per atom in nine of ten, but about one magnetic run in fifty ended in another state."}, "notes": ["A learned potential took the relaxation's first steps, and DFT finished it. No distortion of lower symmetry was looked for, except any that an order of spins or orbitals brings, so the crystal may be unstable against one.", "The hull is built from a list of measured and predicted phases of these elements, in the same method. Most of those were relaxed by a learned potential and then loosely by DFT, which in a few left the potential's cell as it was.", "In our tests the cohesive energies of 22 transition metals missed by 0.4 eV per atom on average, and a compound carries its elements' errors in proportion.", "The states at the Fermi level are averaged over about 0.1 eV.", "Our list of phases has no other structure of this formula, so none was compared.", "r²SCAN puts the magnetic metals Cr, Fe and Co too low in energy beside many of their compounds, so one that has been made can seem unstable, most of all where that element is among its competing phases. In our tests, the formation energies of CoSb, Co₂P, Zr₂Co, HfCo₂, FeGe, FeSi and Cr₃Si lay about 0.1 to 0.2 eV per atom above measured ones, but those of Pt's alloys with Cr or Fe (CrPt₃, FePt, FePt₃ and Fe₃Pt) lay about as far below.", "r²SCAN can give a metal moments that are too large, or that the real one lacks, and can choose the wrong order."], "structure": {"cell": {"a": 7.107, "c": 3.39}, "sites": [["Zr", "3f", 0.4111, 0, 0], ["Co", "2d", "1/3", "2/3", 0.5], ["Pd", "1a", 0, 0, 0], ["Al", "3g", 0.7356, 0, 0.5]], "relaxed_in": "r²SCAN", "before_relaxation": {"source": "a calculated one from the Open Quantum Materials Database", "space_group": "P-62m", "cell": {"a": 7.024, "c": 3.465}, "sites": [["Zr", "3f", 0.4141, 0, 0], ["Co", "2d", "1/3", "2/3", 0.5], ["Pd", "1a", 0, 0, 0], ["Al", "3g", 0.7357, 0, 0.5]]}}, "values": {"formation_energy_eV_per_atom": -0.623, "energy_above_hull_meV_per_atom": 2, "cohesive_energy_eV_per_atom": 5.22, "band_gap_eV": 0.0, "states_at_fermi_level_per_eV_per_atom": 0.52, "unenhanced_sommerfeld_coefficient_mJ_per_K2_per_mol_of_atoms": 1.24, "density_g_per_cm3": 6.48, "volume_Å3_per_atom": 16.47, "magnetic_order": "antiferromagnetic", "kind_of_order_is_decided_in_this_method": true, "net_moment_μB_per_formula_unit": 0.0, "dimensions_of_bonding": 3, "is_polar": false, "nearest_neighbours_Å": {"Pd–Al": 2.53, "Co–Al": 2.65, "Zr–Co": 2.74}, "neighbours": {"Zr": "4 Co at 2.74 Å, 6 Al (2 at 2.86 and 4 at 3.07 Å), 1 Pd at 2.92 Å and 2 Zr at 3.39 Å", "Co": "3 Al at 2.65 Å and 6 Zr at 2.74 Å", "Pd": "6 Al at 2.53 Å and 3 Zr at 2.92 Å", "Al": "2 Pd at 2.53 Å, 2 Co at 2.65 Å and 6 Zr (2 at 2.86 and 4 at 3.07 Å)"}, "shortest_distances_of_other_pairs_Å": {"Al–Al": 3.25, "Co–Co": 3.39, "Pd–Pd": 3.39}, "lowest_mixture_of_other_formulas": [{"formula": "Zr2PdAl3", "space_group": "P6_3/mmc", "share_of_atoms": 0.444, "formation_energy_eV_per_atom": -0.757, "structure_is_by_analogy": true}, {"formula": "Co2ZrAl", "space_group": "Fm-3m", "share_of_atoms": 0.296, "formation_energy_eV_per_atom": -0.513, "structure_is_from": "the Materials Project"}, {"formula": "ZrCo", "space_group": "Pm-3m", "share_of_atoms": 0.148, "formation_energy_eV_per_atom": -0.318, "structure_is_from": "the Materials Project"}, {"formula": "ZrPdAl", "space_group": "P-62c", "share_of_atoms": 0.111, "formation_energy_eV_per_atom": -0.801, "structure_is_by_analogy": true}], "energy_above_that_mixture_meV_per_atom": 2}, "notes_on_the_results": {"notes": ["The formation energy is relative to ω-Zr (lower in r²SCAN than its usual form), ferromagnetic fcc Co (lower in r²SCAN than its usual form), fcc Pd (ferromagnetic in r²SCAN, unlike the real metal; the moments lower that metal by about 10 meV per Pd atom) and fcc Al."]}, "run_times": {"relaxation_and_ground_state": ["The learned potential PET-OMat, first guess at the structure, which DFT may not use (9 atoms): 7 s on 4 vCPUs (AMD EPYC).", "r²SCAN single point, 9 runs: from 10 s (9 atoms, 275 k-points, light settings) to 58 s (18 atoms, 150 k-points, spin-polarised, light settings) on 4 vCPUs (AMD EPYC), summing to 3.6 min.", "r²SCAN single point, 7 runs (spin-polarised): from 12 s (9 atoms, 735 k-points) to 40 s (18 atoms, 216 k-points, light settings) on 16 vCPUs (AMD EPYC), summing to 3.1 min.", "r²SCAN relaxation, 4 runs (9 atoms, spin-polarised): from 13 s (297 k-points, 4 steps) to 24 s (735 k-points, 5 steps) on 16 vCPUs (AMD EPYC), summing to 74 s.", "r²SCAN single point (18 atoms, 150 k-points, spin-polarised, light settings): 1.9 min on 4 vCPUs (AMD EPYC).", "r²SCAN single point with band energies (9 atoms, 735 k-points, bands at 204 k-points, spin-polarised): 21 s on 16 vCPUs (AMD EPYC).", "Together these used 98 vCPU-minutes."]}}